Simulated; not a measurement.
{"formula": "Ba4GeSiS8", "space_group": "Pmc2_1", "property": "surface energy and band edges", "of": {"face": "(0 1 0)", "termination": "Ba, with 2 S at 0.25 Å beneath it as cut"}, "method": {"name": "r²SCAN+rVV10 on a slab, with HSE06 for the band edges that are marked so", "program": "dft", "known_error": "In our tests on ten faces, ionisation energies were on average 0.4 eV off in HSE06 and 0.8 in r²SCAN, and up to 1.1 and 1.7 too low (MgO), and seven faces' affinities 0.3 and 0.4 eV off on average, and up to 0.9 and 1.2; the surface energy is untested."}, "notes": ["The cut breaks 9.9 Ba–S (3.21 to 3.27 Å) bonds per nm², besides 9.9 Ba–S (3.95 to 3.97 Å) contacts, for the two new faces together.", "The slab is bare and stoichiometric. A learned potential (PET-OMat) chose its cut and starting positions, from which r²SCAN+rVV10 relaxed it, with its middle held. A reconstruction may have been missed.", "The remaining notes are on the crystal's structure and ground state.", "The gap in r²SCAN+rVV10 is typically 20 to 30% too narrow, by our tests."], "values": {"surface_energy_J_per_m2": 0.38, "ionisation_energy_eV": 4.85, "electron_affinity_eV": 1.91, "ionisation_energy_hse06_eV": 5.19, "electron_affinity_hse06_eV": 1.62, "gap_at_face_eV": 2.93, "tensile_surface_stress_averaged_over_directions_N_per_m": 0.2, "outer_atoms_move_out_from_slab_middle_A": {"Ba": -0.17}}, "structure": {"cell": {"a": 6.797, "b": 12.151, "c": 8.944}, "sites": [["Ba", "2a", 0, 0.0796, 0], ["Ba", "2a", 0, 0.3285, 0.3545], ["Ba", "2b", 0.5, 0.1569, 0.6138], ["Ba", "2b", 0.5, 0.4207, 0.9607], ["Ge", "2a", 0, 0.3256, 0.7518], ["Si", "2b", 0.5, 0.1742, 0.2118], ["S", "2a", 0, 0.1539, 0.6685], ["S", "2a", 0, 0.3478, 0.9954], ["S", "2b", 0.5, 0.1542, 0.9765], ["S", "2b", 0.5, 0.3389, 0.2894], ["S", "4c", 0.2469, 0.1003, 0.3036], ["S", "4c", 0.2659, 0.3944, 0.6524]], "relaxed_in": "r²SCAN+rVV10", "starting_structure": "a calculated one from the Materials Project", "slab": {"atoms": 56, "thickness_A": 24.3, "surface_cell": {"a": 6.8, "b": 8.94, "gamma": 90.0}}}, "ground_state": {"method": "r²SCAN+rVV10", "program": "dft", "energy_above_hull_meV_per_atom": 10, "magnetic_order": "none"}, "notes_on_the_results": {"notes": ["Another cut of this face gives 0.37 J/m²."]}, "run_times": {"this_property": ["The learned potential PET-OMat, first guess at the structure, which DFT may not use (28 atoms): 8 s on 4 vCPUs (Intel Xeon).", "The learned potential PET-OMat, screening and relaxations of candidate slabs, 3 runs (at most 128 atoms): from 98 s (1 face) to 7.8 min (12 faces) on 16 vCPUs, summing to 12 min.", "r²SCAN+rVV10 relaxation in a fixed cell, 10 runs (cell with vacuum): from 17 s (28 atoms, 6 k-points, 4 steps) to 2.0 min (84 atoms, 4 k-points, 7 steps) on 16 vCPUs (AMD EPYC), summing to 9.3 min.", "r²SCAN+rVV10 single point, 6 runs (28 atoms): from 14 s (4 k-points, cell with vacuum) to 35 s (24 k-points) on 4 vCPUs (AMD EPYC), summing to 2.5 min.", "r²SCAN+rVV10 single point, 13 runs: from 16 s (56 atoms, 2 k-points, cell with vacuum) to 46 s (84 atoms, 6 k-points, cell with vacuum) on 16 vCPUs (AMD EPYC), summing to 6.7 min.", "r²SCAN+rVV10 single point with band energies, 5 runs (cell with vacuum): from 71 s (56 atoms, 9 k-points, bands at 16 k-points) to 2.7 min (84 atoms, 6 k-points, bands at 14 k-points) on 16 vCPUs (AMD EPYC), summing to 9.6 min.", "r²SCAN+rVV10 single point with band energies, 2 runs (28 atoms, bands at 1 k-point): 20 s (12 k-points) and 27 s (18 k-points) on 4 vCPUs (AMD EPYC).", "HSE06 single point with band energies (28 atoms, 18 k-points, bands at 2 k-points): 39 s on 32 vCPUs (AMD EPYC).", "HSE06 single point, 5 runs (cell with vacuum): from 20 s (28 atoms, 4 k-points) to 1.8 min (56 atoms, 2 k-points) on 16 vCPUs (AMD EPYC), summing to 4.7 min.", "Together these used 12 vCPU-hours.", "These runs were for 5 cuts of its faces together."]}}